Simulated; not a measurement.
{"material": "perovskite SrTiO₃ with 1 Zr for Ti in 4 formula units, as a (111) film at 0% biaxial strain", "wanted": "its permittivity, soft modes and gap, as a capacitor's dielectric", "series": ["perovskite SrTiO₃ with 1 Zr for Ti in 4 formula units, as a (hkl) film at 0% biaxial strain: the film's plane changes", "perovskite SrTiO₃ with 1 Zr for Ti in 4 formula units, as a (111) film under biaxial strain: the strain changes", "perovskite SrTiO₃ with 1 M for Ti in 4 formula units, as a (111) film at 0% biaxial strain: M changes"], "method": "Plane-wave PAW DFT in VASP 6.6.1 (a patched build, r10), at 0 K and without spin, in a neutral periodic cell, Sr₄Ti₃ZrO₁₂. It has a cutoff of 600 eV, mostly the GW potentials, a correction for Pulay stress, and 16 k-points, moved a quarter of a step off Γ. The learned potential PET-MAD searched for distortions from 33 shaken starts, and PBEsol relaxed its lowest 3 minima and went on from the lowest. Each functional relaxed the atoms and the lattice itself, and went on downhill wherever a vibration at Γ was unstable, alone or with a strain, whose stiffness was taken from the learned potential. So only distortions with this cell's period were tried. The film is a bulk cell with no surfaces, which can stretch and shear out of its plane. Its strain is counted from the stress-free cell's lattice in the same functional, made cubic at its own volume, and is positive in tension. Force constants are by central differences: along all 57 directions in PBEsol, and along the soft and polar ones (15 in r²SCAN+rVV10 and 17 in the LDA) in the others, with PBEsol's between the rest. Optical permittivities and Born charges are by perturbation theory, which VASP doesn't have for meta-GGAs. So each permittivity that is labelled r²SCAN+rVV10 has that functional's structure and forces, but PBEsol's optical part and Born charges on that structure. For fields of 1 MV/cm, the atoms are relaxed at fixed strain under the field's forces on their zero-field Born charges, with the symmetry that the field leaves. Gaps are on a finer mesh through Γ. A hybrid's is for the r²SCAN+rVV10 structure, as PBEsol's gap there plus the hybrid's change from it on a coarse mesh. The dielectric-dependent hybrid is PBE0 with its share of exact exchange set to 1 over PBEsol's mean optical permittivity there.", "definitions": "Permittivities are relative and at fixed strain, for one domain with classical ions at 0 K, and have no part from moving walls, hopping defects or carriers. a, b and c are the conventional axes of the ideal perovskite structure, as this cell deforms them. Where it shears them, values along a, b and c are along the three perpendicular directions that lie nearest to them. A mean is a third of the trace. A numerical range is for every force constant being 0.1 eV/Å² stiffer or softer, and a permittivity is given as over a value where a direction that carries a dipole is too flat to resolve. The permittivity between two fields is the change in electric displacement over the change in field, each applied to the relaxed cell. An axis's soft mode is the lowest transverse vibration that gives at least a tenth of the ions' permittivity along it, or else the one that gives most. Where several give about a tenth, a slight change in the forces can change which that is. Even with no strain, a film's plane can split equal vibrations, and so their share. A negative frequency is an imaginary one. A polar distortion is one that allows a polarisation which the ions on their ideal sites wouldn't, and may be only a dopant's off-centring. Shifts are from the nearest ideal sites, less the anions' mean shift. Their polarisation has no part from the electrons, and includes that of the atoms that move around a dopant or vacancy, which isn't ferroelectricity. Space groups hold within 0.012 Å, and coordinations are Hoppe's effective ones. A cell's framework is the bonds of the cations on Ti's sites, up to 1.3 times each one's mean length. The cell counts as its phase while it keeps most of the ideal framework's bonds, gains few others, and keeps roughly its shape, so it may be tilted, distorted, or rebuilt around a dopant.", "known_errors": ["Against measurements, where the first method is judged by marks that were set beforehand. In these checks alone, a cell with any polar distortion counts as having a 1/ε of 0, since none of the measured crystals is ferroelectric.", "1/ε of titanates and KTaO₃ at room temperature, in r²SCAN+rVV10, PBEsol and the LDA: 5 values are off by a mean 46%, 61% and 32%, or with signs −43%, −61% and −12% (mark 20%). That misses. Scored again afterwards, with each polar cell's own permittivity: 5 values are off by a mean 36%, 42% and 32%, or with signs −33%, −41% and −12%.", "1/ε of rutile, titanates and BaZrO₃ under 50 K, in r²SCAN+rVV10, PBEsol and the LDA: 6 values are off by a mean 32%, 49% and 31%, or with signs −27%, −49% and −2.7% (mark 20%). That misses.", "1/ε between undoped oxides or their axes, in r²SCAN+rVV10, PBEsol and the LDA: 20 changes are off by 23%, 24% and 26% of their mean size (mark 50%); the sign is right in 20, 20 and 20 of 20 (mark 80%). That passes. Scored again afterwards, with each polar cell's own permittivity: 20 changes are off by 24%, 26% and 26% of their mean size; the sign is right in 20, 19 and 20 of 20.", "1/ε with doping or alloying, in rutile, perovskites and MgO, where Al in rutile has only a sign, in r²SCAN+rVV10, PBEsol and the LDA: 7 changes are off by 132%, 122% and 136% of their mean size (mark 50%); the sign is right in 8, 5 and 7 of 10 (mark 80%). That misses. Scored again afterwards, with each polar cell's own permittivity: 7 changes are off by 62%, 72% and 63% of their mean size; the sign is right in 8, 6 and 7 of 10.", "Whether a crystal, alloy or strained film is ferroelectric when cold, in r²SCAN+rVV10, PBEsol and the LDA: it's right in 17, 15 and 17 of 19 (mark 80%). That passes.", "Anatase's soft mode under strain, with no measurement on strained rutile, in r²SCAN+rVV10, PBEsol and the LDA: 3 changes are off by 113%, 121% and 62% of their mean size (mark 50%); the sign is right in 3, 3 and 3 of 3 (mark 100%). That misses.", "SrTiO₃'s permittivity between ±1 MV/cm at room temperature, from a fit that is probably extrapolated, and which of two directions in rutile a field lowers more, in r²SCAN+rVV10, PBEsol and the LDA: 1 value is off by 39%, 54% and 17%, or with signs 39%, 54% and 17% (mark 30%); the sign is right in 1, 1 and 1 of 1 (mark 100%). That misses.", "Undoped oxides' soft modes at room temperature, in r²SCAN+rVV10, PBEsol and the LDA: 11 values are off by a mean 17%, 27% and 15%, or with signs −14%, −27% and −9% (mark 15%). That misses.", "Lattice constants from rutile to RuO₂, IrO₂ and SnO₂, in r²SCAN+rVV10, PBEsol and the LDA: 6 changes are off by 10%, 17% and 16% of their mean size (mark 20%); the sign is right in 6, 6 and 6 of 6 (mark 100%). That passes.", "Undoped oxides' lattice constants at room temperature, in r²SCAN+rVV10, PBEsol and the LDA: 12 values are off by a mean 0.2%, 0.3% and 1.2%, or with signs −0.2%, −0.3% and −1.2% (mark 0.5%). That passes.", "Undoped oxides' optical permittivity, which for the first method is PBEsol's on its structure, in r²SCAN+rVV10, PBEsol and the LDA: 7 values are off by a mean 15%, 16% and 15%, or with signs 15%, 16% and 15% (mark 10%). That misses.", "Undoped oxides' gaps, mostly optical ones, in HSE06, the dielectric-dependent hybrid, r²SCAN+rVV10, PBEsol and the LDA: 18 values are off by a mean 8%, 6%, 29%, 42% and 40%, or with signs −2.6%, 3.0%, −29%, −42% and −40% (mark 10%); 11 changes are off by 38%, 20%, 38%, 48% and 43% of their mean size (mark 50%); the sign is right in 10, 11, 10, 9 and 10 of 11 (mark 80%). That passes.", "Undoped SrTiO₃ is slightly ferroelectric here in r²SCAN+rVV10 and PBEsol, but not in the LDA, so a change that undoes this can raise its permittivity. The real crystal isn't polar even when cold, because of its ions' quantum motion, which is left out here.", "A ferroelectric cell's permittivity is that of one frozen domain. So a dopant or strain that makes it more polar can lower it here, and yet raise it at room temperature, by bringing the Curie point nearer. No such permittivity has a check against measurements.", "A finer k-mesh moved a soft mode's force constant by up to 0.1 eV/Å² in rutile, anatase and SrTiO₃, which is about 3% of a permittivity of 100, and 30% of one of 1,000. Equivalent axes can differ by as much. Four cases were repeated whole on finer meshes, which moved their gaps by under 1%.", "In the first 63 repeats in Quantum ESPRESSO, with other potentials, PBEsol's 1/ε differed by a median 3%. Soft crystals differed more: KTaO₃'s permittivity was about 330 here and 2,500 there, and BaO's 109 and 75.", "A doped cell is one arrangement, and not an average over them. So the arrangement, and the cell's shape, can decide the sign of a change, and of a trend with the share.", "The learned potential slightly favours polar forms. Of the first 135 cells that were searched again from another seed, two ended lower, by 1 and 4 meV per formula unit. "], "doubts": ["Some of these results are doubtful; see the notes after them."], "static_permittivity_normal_to_the_film": {"r²SCAN+rVV10": 88.6, "PBEsol": 73.3, "LDA": 124}, "static_permittivity_along_a_b_c": {"r²SCAN+rVV10": [121, 134, 48.9], "PBEsol": [94.4, 99.7, 50.8], "LDA": [153, 178, 56.5]}, "mean_static_permittivity": {"r²SCAN+rVV10": 101, "PBEsol": 81.6, "LDA": 129}, "principal_static_permittivities": {"r²SCAN+rVV10": [48.8, 105, 150], "PBEsol": [50.7, 86.4, 108], "LDA": [56.0, 153, 178]}, "optical_permittivity_along_a_b_c": {"PBEsol on the r²SCAN+rVV10 structure": [5.64, 5.64, 5.52], "PBEsol": [5.59, 5.6, 5.47], "LDA": [5.71, 5.71, 5.58]}, "normal to the film": {"static_permittivity's_numerical_range": {"r²SCAN+rVV10": [84.4, 93.5], "PBEsol": [70.3, 77.5], "LDA": [112, "no upper bound"]}, "permittivity_between_fields_of_±1_MV_per_cm": {"r²SCAN+rVV10": 164, "PBEsol": 179, "LDA": 145}, "polarisation_gained_in_each_field_uC_per_cm2": {"r²SCAN+rVV10": [22.59, 6.35], "PBEsol": [25.78, 5.72], "LDA": [18.06, 7.49]}, "energy_stored_in_each_field_J_per_cm3": {"r²SCAN+rVV10": [5.03, 3.02], "PBEsol": [7.76, 2.77], "LDA": [5.92, 3.42]}}, "soft_mode_along_a_b_c_per_cm": {"r²SCAN+rVV10": [94, 94, 55], "PBEsol": [92, 94, 54], "LDA": [91, 87, 53]}, "its_share_of_the_ions'_permittivity": {"r²SCAN+rVV10": [0.25, 0.39, 0.11], "PBEsol": [0.12, 0.17, 0.12], "LDA": [0.46, 0.69, 0.15]}, "the_cell's_lowest_and_highest_optical_vibration_per_cm": {"PBEsol": [40, 816]}, "gap_eV": {"r²SCAN+rVV10": 2.62, "PBEsol": 2.31, "LDA": 2.14, "HSE06": 3.75, "dielectric-dependent hybrid": 3.85}, "dielectric-dependent_hybrid's_share_of_exact_exchange": 0.179, "space_group": {"r²SCAN+rVV10": "P1, with a polar distortion", "PBEsol": "P1, with a polar distortion", "LDA": "P1, with a polar distortion"}, "a_b_c_A": {"r²SCAN+rVV10": [3.941, 3.941, 3.981], "PBEsol": [3.936, 3.936, 3.972], "LDA": [3.896, 3.893, 3.94]}, "angles_deg": {"r²SCAN+rVV10": [89.8, 89.8, 90.3], "PBEsol": [89.8, 89.8, 90.3], "LDA": [89.8, 89.7, 90.4]}, "volume_per_formula_unit_A3": {"r²SCAN+rVV10": 61.82, "PBEsol": 61.55, "LDA": 59.75}, "mean_polar_shift_of_Ti_along_a_b_c_A": {"r²SCAN+rVV10": [-0.044, -0.042, 0.083], "PBEsol": [-0.056, -0.054, 0.091], "LDA": [-0.034, -0.029, 0.076]}, "polarisation_of_the_ions'_shifts_by_formal_charges_uC_per_cm2": {"r²SCAN+rVV10": 12.2, "PBEsol": 15.1, "LDA": 11.0}, "mean_angle_at_the_anions_that_join_octahedra_deg": {"r²SCAN+rVV10": 167.1, "PBEsol": 165.5, "LDA": 165.6}, "as_a_film": {"normal_along_a_b_c": [0.58, 0.58, 0.57], "mean_stress_in_the_plane_GPa": {"r²SCAN+rVV10": 0.1, "PBEsol": 0.1, "LDA": 0.1}, "energy_over_the_stress-free_cell_meV_per_formula_unit": {"r²SCAN+rVV10": 1.7, "PBEsol": 0.9, "LDA": 1.3}}, "what_explains_them_in_r²SCAN+rVV10": {"by_element": {"Sr": {"mean_bond_A": 2.735, "shortest_bond_A": 2.541, "coordination": 10.6, "largest_shift_A": 0.12, "mean_PBEsol_born_charge_along_a_b_c_e": [2.51, 2.51, 2.59]}, "Zr": {"mean_bond_A": 2.069, "shortest_bond_A": 2.056, "coordination": 6.0, "largest_shift_A": 0.03, "mean_PBEsol_born_charge_along_a_b_c_e": [6.47, 6.5, 6.56]}, "Ti": {"mean_bond_A": 1.949, "shortest_bond_A": 1.855, "coordination": 5.7, "largest_shift_A": 0.13, "mean_PBEsol_born_charge_along_a_b_c_e": [6.65, 6.66, 6.27]}, "O": {"largest_shift_A": 0.38, "mean_PBEsol_born_charge_along_a_b_c_e": [-3.04, -3.04, -2.98]}}, "framework's_bonds": {"ideal": 24, "lost": 0, "new": 0}, "valence_edge": {"over_the_mean_potential_at_the_oxygen_cores_eV": 121.99, "elements'_shares": {"O": 0.98}}, "conduction_edge": {"over_the_mean_potential_at_the_oxygen_cores_eV": 124.61, "elements'_shares": {"Ti": 0.92, "O": 0.05}}}, "changes": {"from": "perovskite SrTiO₃ with 1 Zr for Ti in 4 formula units, stress-free", "1000 over the mean static permittivity": {"r²SCAN+rVV10": 2.7, "PBEsol": 1.2, "LDA": 2.6, "methods_agree_on_the_sign": "yes"}, "the gap, in eV": {"r²SCAN+rVV10": 0.07, "PBEsol": 0.04, "LDA": 0.04, "HSE06": 0.06, "dielectric-dependent hybrid": 0.08, "methods_agree_on_the_sign": "yes"}}, "r²SCAN+rVV10_structure": {"cell_A": [[3.929, 3.929, 0.055], [3.953, -3.953, 0.0], [0.024, 0.024, -7.961]], "fractional_positions": {"Sr": "0.9997 0.9980 0.4881; 0.9905 0.0002 0.0057; 0.4978 0.5018 0.4879; 0.4925 0.4995 0.0063", "Zr": "0.9995 0.4996 0.7499", "Ti": "0.9892 0.4997 0.2499; 0.4991 0.9992 0.7376; 0.4894 0.0007 0.2397", "O": "0.0053 0.5263 0.4924; 0.0052 0.4736 0.0106; 0.3061 0.2872 0.7405; 0.5003 0.9752 0.5024; 0.2462 0.2408 0.2642; 0.5046 0.0254 0.0077; 0.2153 0.8030 0.7654; 0.2629 0.7431 0.2399; 0.7896 0.1957 0.7404; 0.6990 0.7142 0.7656; 0.7456 0.2593 0.2649; 0.7621 0.7578 0.2409"}}, "notes_on_the_results": {"doubts": ["In the LDA a vibration that carries a dipole is so soft that the static permittivity normal to the film is uncertain by more than 20%.", "The dopants have one of several orientations to the film, the same at every strain. In the stress-free cell, PBEsol's permittivity is 82.7 normal to this plane, and 82.7 to 95.4 over the planes that are equivalent without dopants or distortions.", "In r²SCAN+rVV10, PBEsol and the LDA a field of 1 MV/cm seems to switch the cell to another polarisation or form, which may even lie slightly lower, so the permittivity between the fields includes that jump, and may not be reversible.", "In r²SCAN+rVV10, PBEsol and the LDA the cell is polar, so its permittivity may be a frozen ferroelectric's, and far from that at room temperature."]}, "run_times": ["a search with the learned potential PET-MAD, 2 runs (20 atoms): 119 to 127 s each on 16 vCPUs (AMD EPYC).", "PBEsol relaxation in VASP, 8 runs (20 atoms): 137 to 1,094 s each on 16 vCPUs (AMD EPYC, Intel Xeon).", "PBEsol forces on displaced atoms in VASP, 14 runs (20 atoms): 654 to 1,348 s each on 16 vCPUs (AMD EPYC, Intel Xeon).", "r²SCAN+rVV10 relaxation in VASP, 3 runs (20 atoms): 583 to 1,314 s each on 16 vCPUs (AMD EPYC, Intel Xeon).", "PBEsol permittivity and Born charges by perturbation theory in VASP, 3 runs (20 atoms): 625 to 813 s each on 16 vCPUs (AMD EPYC, Intel Xeon).", "r²SCAN+rVV10 forces on displaced atoms in VASP, 15 runs (20 atoms): 504 to 995 s each on 16 vCPUs (AMD EPYC).", "r²SCAN+rVV10 relaxation under constant forces in VASP, 4 runs (20 atoms): 956 to 1,275 s each on 16 vCPUs (AMD EPYC, Intel Xeon).", "r²SCAN+rVV10 levels on a fine mesh in VASP (20 atoms): 242 s on 16 vCPUs (AMD EPYC).", "PBEsol relaxation under constant forces in VASP, 2 runs (20 atoms): 245 to 601 s each on 16 vCPUs (Intel Xeon).", "PBEsol levels on a fine mesh in VASP, 3 runs (20 atoms): 140 to 244 s each on 16 vCPUs (AMD EPYC).", "LDA relaxation in VASP, 2 runs (20 atoms): 458 to 567 s each on 16 vCPUs (AMD EPYC).", "LDA forces on displaced atoms in VASP, 6 runs (20 atoms): 526 to 914 s each on 16 vCPUs (AMD EPYC, Intel Xeon).", "LDA permittivity and Born charges by perturbation theory in VASP (20 atoms): 626 s on 16 vCPUs (AMD EPYC).", "LDA relaxation under constant forces in VASP, 2 runs (20 atoms): 373 to 401 s each on 16 vCPUs (AMD EPYC).", "LDA levels on a fine mesh in VASP (20 atoms): 172 s on 16 vCPUs (AMD EPYC).", "HSE06 single point in VASP, 2 runs (20 atoms): 494 to 610 s each on 32 vCPUs (AMD EPYC).", "dielectric-dependent hybrid single point in VASP (20 atoms): 429 s on 32 vCPUs (Intel Xeon)."]}